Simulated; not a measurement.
{"material": "a (001) superlattice of rock-salt MgO and BeO, with 2 and 2 planes of cations in turn, stress-free", "wanted": "its energy against competing phases", "series": ["a (001) superlattice of rock-salt MgO and BeO, stress-free: the number of planes of each changes", "a (001) superlattice of rock-salt MgO and another oxide, with 2 and 2 planes of cations in turn, stress-free: that oxide changes", "a (hkl) superlattice of rock-salt MgO and BeO, with 2 and 2 planes of cations in turn, stress-free: the layers' plane changes"], "method": "Plane-wave PAW DFT in VASP 6.6.1 (a patched build, r10), at 0 K and without spin, in a neutral periodic cell, Mg₄Be₄O₈. It has a cutoff of 600 eV, mostly the GW potentials, a correction for Pulay stress, and 18 k-points, moved a quarter of a step off Γ. The learned potential PET-MAD searched for distortions from 35 shaken starts, and PBEsol relaxed its lowest minimum. Each functional relaxed the atoms and the lattice itself, and went on downhill wherever a vibration at Γ was unstable, alone or with a strain, whose stiffness was taken from the learned potential. So only distortions with this cell's period were tried. PBEsol then relaxed the cell again from the lowest minimum of at least eight more searches, each four times as long as the first and from another seed. None ended in another form of this phase that was clearly lower. Lower forms may remain. Each other phase has its own search and relaxations, in a cell and on a k-mesh of its own. The wurtzite cell had no test of its vibrations in DFT. HSE06's energies are for the r²SCAN+rVV10 structures, as PBEsol's on a fine k-mesh plus the hybrid's change from it on a coarse one.", "definitions": "A formula unit is that of the undoped host, MgO, with its share of any added or missing atoms. Energies have no zero-point or thermal part, and no surfaces. A cell's framework is the bonds of the cations on Mg's sites, up to 1.3 times each one's mean length. The cell counts as its phase while it keeps most of the ideal framework's bonds, gains few others, and keeps roughly its shape, so it may be tilted, distorted, or rebuilt around a dopant. Coordinations are Hoppe's effective ones. Wurtzite includes its flattened form, in which each atom has five bonds. Other compounds of these elements, which weren't tried, may lie lower.", "known_errors": ["Against measurements, where the first method is judged by marks that were set beforehand.", "Whether (Be,Mg)O films grow as rock salt or as wurtzite, in r²SCAN+rVV10, PBEsol, the LDA and HSE06: it's right in 2, 2, 2 and 2 of 2 (mark 100%). That passes.", "No superlattice has a check against measurements.", "No energy of splitting has a check against measurements.", "In four cases, finer k-meshes moved these energies by up to 1.5 meV per formula unit (6% of that difference), and HSE06's by up to 4 meV (1% of that one).", "The learned potential slightly favours polar forms. Of the first 135 cells that were searched again from another seed, two ended lower, by 1 and 4 meV per formula unit. "], "doubts": ["Some of these results are doubtful; see the notes after them."], "a_formula_unit_could_split_into": {"rock-salt MgO": 0.5, "wurtzite BeO": 0.5}, "each_phase_in_r²SCAN+rVV10": {"rock-salt": {"no_value": {"r²SCAN+rVV10": "It's a saddle, from which it falls into another structure.", "PBEsol": "It's a saddle, from which it falls into another structure.", "LDA": "It's a saddle, from which it falls into another structure."}, "space_group": "P4/nmm", "a_b_c_A": [4.054, 4.054, 3.773], "volume_per_formula_unit_A3": 15.5, "mean_bond_A_and_coordination": {"Mg": [2.02, 5.8], "Be": [1.824, 4.2]}, "framework's_bonds": {"ideal": 48, "lost": 0, "new": 0}, "largest_shift_from_an_ideal_site_A": 0.15, "HSE06_gap_eV": 7.03}, "rock-salt MgO": {"space_group": "Fm-3m", "a_b_c_A": [4.187, 4.187, 4.187], "volume_per_formula_unit_A3": 18.35, "mean_bond_A_and_coordination": {"Mg": [2.093, 6.0]}, "framework's_bonds": {"ideal": 48, "lost": 0, "new": 0}, "largest_shift_from_an_ideal_site_A": 0.0, "HSE06_gap_eV": 6.66}, "wurtzite BeO": {"space_group": "P6_3mc", "a_b_c_A": [2.691, 2.691, 4.37], "volume_per_formula_unit_A3": 13.7, "mean_bond_A_and_coordination": {"Be": [1.645, 4.0]}, "framework's_bonds": {"ideal": 16, "lost": 0, "new": 0}, "largest_shift_from_an_ideal_site_A": 0.03, "HSE06_gap_eV": 9.6}}, "notes_on_the_results": {"doubts": ["From some starts the learned potential relaxed the rock-salt cell into another structure, which it put about 556 meV per formula unit lower, so that cell is probably only metastable."]}, "run_times": ["a search with the learned potential PET-MAD, 3 runs (8 to 16 atoms): 26 to 45 s each on 16 vCPUs (AMD EPYC, Intel Xeon).", "PBEsol relaxation in VASP, 8 runs (8 to 16 atoms): 9 to 203 s each on 16 vCPUs (AMD EPYC, Intel Xeon).", "PBEsol forces on displaced atoms in VASP, 2 runs (16 atoms): 86 to 196 s each on 16 vCPUs (AMD EPYC).", "r²SCAN+rVV10 relaxation in VASP, 4 runs (8 to 16 atoms): 57 to 941 s each on 16 vCPUs (AMD EPYC, Intel Xeon).", "PBEsol permittivity and Born charges by perturbation theory in VASP, 3 runs (16 atoms): 102 to 188 s each on 16 vCPUs (AMD EPYC, Intel Xeon).", "r²SCAN+rVV10 forces on displaced atoms in VASP, 2 runs (16 atoms): 286 to 383 s each on 16 vCPUs (AMD EPYC).", "r²SCAN+rVV10 relaxation under constant forces in VASP (16 atoms): 158 s on 16 vCPUs (AMD EPYC).", "PBEsol relaxation under constant forces in VASP (16 atoms): 38 s on 16 vCPUs (Intel Xeon).", "LDA relaxation in VASP, 4 runs (8 to 16 atoms): 5 to 168 s each on 16 vCPUs (AMD EPYC, Intel Xeon).", "LDA forces on displaced atoms in VASP, 2 runs (16 atoms): 42 to 90 s each on 16 vCPUs (AMD EPYC, Intel Xeon).", "LDA permittivity and Born charges by perturbation theory in VASP (16 atoms): 114 s on 16 vCPUs (AMD EPYC).", "LDA relaxation under constant forces in VASP (16 atoms): 59 s on 16 vCPUs (AMD EPYC).", "a search with the learned potential PET-MAD, 8 runs (16 atoms): 60 to 85 s each on 32 vCPUs (AMD EPYC, Intel Xeon).", "r²SCAN+rVV10 levels on a fine mesh in VASP (16 atoms): 151 s on 16 vCPUs (Intel Xeon).", "PBEsol levels on a fine mesh in VASP, 4 runs (8 to 16 atoms): 25 to 117 s each on 16 vCPUs (AMD EPYC, Intel Xeon).", "LDA levels on a fine mesh in VASP (16 atoms): 126 s on 16 vCPUs (AMD EPYC).", "HSE06 single point in VASP, 3 runs (8 to 16 atoms): 30 to 140 s each on 32 vCPUs (AMD EPYC, Intel Xeon).", "dielectric-dependent hybrid single point in VASP (16 atoms): 141 s on 32 vCPUs (AMD EPYC).", "a relaxation with the learned potential PET-MAD (16 atoms): 23 s on 8 vCPUs (AMD EPYC)."]}